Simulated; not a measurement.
{"formula": "NaCdAs", "space_group": "Pnma", "property": "point defect", "of": {"defect": "C on As's site"}, "method": {"name": "HSE06 supercell at one k-point, with the atoms held where r²SCAN left them after a search in PBEsol, and corrected for its size", "program": "VASP 6.6.1, with our DFT code for the band gap and the permittivities, our DFT code for the step to the valence-band top, and pydefect 0.10.1 for the correction", "known_error": "Only two deep acceptors' levels were checked, which were 0.06 and 0.13 eV deeper than measured; those tests had no host whose gap r²SCAN closes. Any check of this hybrid's levels against measurement, here or in the notes, used r²SCAN's step from the supercell's highest filled level to the valence-band top. None was repeated with the hybrid's own step, which is used here. That step is calculated in our DFT code, and is taken to be the same in VASP."}, "notes": ["Only the nearest neighbours are listed, so longer bonds may be left out."], "caution": "Some of these results are doubtful; see the notes after them.", "values": {"host_band_gap_eV": 0.23, "stable_charges": [0, -1], "transition_levels": [{"charges": "0/-1", "above_valence_band_eV": null, "below_conduction_band_eV": null}]}, "structure": {"cell": {"a": 7.549, "b": 4.461, "c": 8.071}, "sites": [["Na", "4c", 0.018, 0.25, 0.1741], ["Cd", "4c", 0.1507, 0.25, 0.5749], ["As", "4c", 0.2782, 0.25, 0.8912]], "relaxed_in": "r²SCAN", "starting_structure": "a measured one from the Crystallography Open Database"}, "ground_state": {"method": "r²SCAN", "program": "our DFT code", "energy_above_hull_meV_per_atom": 0, "magnetic_order": "none"}, "notes_on_the_results": {"notes": ["Charges from +1 to −1 were calculated, in a supercell of 48 atoms whose images lie 11.1 Å apart. There, at one mean-value k-point, away from Γ, VASP relaxed ten defect structures with PBEsol, and then, with r²SCAN, the best at each charge that the defect held. A relaxation stops, often at its first step in the second functional, once it is predicted to gain under 4 meV more in the first or 8 meV in the second, and that gain is counted. One that runs out of steps may have up to 50 meV left. The size correction (after Kumagai and Oba) uses a static permittivity of 22, from our DFT code's perturbation theory with r²SCAN. That functional gives this crystal a direct gap of only 0.09 eV, so the permittivity is a rough one, from a coarse k-mesh that avoids the points of high symmetry.", "VASP then ran HSE06 on two of the defect's structures and on the perfect cell, with the atoms held. Those are the states that were stable in r²SCAN or might become so, and the hybrid hasn't tested any other charge. The valence-band top is the perfect cell's highest level, moved by HSE06's own step from its k-point to the true top, and the gap of 0.2 eV is HSE06's by our DFT code. The step from the perfect cell's highest filled level to the valence-band top is 0.24 eV, by two HSE06 runs in our DFT code on r²SCAN's structures: the perfect supercell at its one k-point, and the crystal's own cell on a k-mesh. Having only one k-point shifts that level, usually downwards through the exact exchange, and counting the step from it cancels that error.", "A carrier is widely spread in the hybrid. In so small a cell its exchange with itself and the size correction then make its level too deep, so that isn't settled. In our tests such acceptors came out 0.15 to 0.35 eV deeper than measured.", "As the Fermi level rises through the gap, the defect's charge goes from 0 to −1. (0/−1) isn't settled, and came out 0.14 eV above the valence-band top and 0.10 eV below the conduction-band bottom. No positive state was found to be stable in the gap.", "Counting from the valence-band top, the study from r²SCAN's energies, in the same gap, has (0/−1) at 0.04 eV.", "At a charge of −1, it has 4 Cd at 2.27 to 2.41 Å and 3 Na at 2.87 to 3.26 Å, where As had 4 Cd at 2.73 to 2.82 Å and 5 Na at 3.01 to 3.23 Å (of which 2 Na are now 3.43 Å away). At a charge of 0, with one unpaired electron and 35% of the atoms' spin on one C, it has 4 Cd at 2.30 to 2.48 Å and 3 Na at 2.93 to 3.25 Å, where As had 4 Cd at 2.73 to 2.82 Å and 5 Na at 3.01 to 3.23 Å (of which 2 Na are now 3.43 Å away).", "At a charge of 0 a carrier has a wide orbital, which in so small a cell gains up to 0.12 eV too much by exchange with itself, so it may be bound that much less.", "The remaining notes are on the crystal's structure and ground state.", "Learned potentials relaxed some other structures of this formula and put them higher, and DFT didn't calculate them, so one may still be lower.", "In r²SCAN, a gap as narrow as this crystal's is often half the real one, or less."]}, "run_times": {"this_property": ["Our DFT code, r²SCAN single point (12 atoms, 45 k-points): 13 s on 4 vCPUs (AMD EPYC).", "Our DFT code, HSE06 single point (12 atoms, 54 k-points): 41 s on 16 vCPUs (AMD EPYC).", "Our DFT code, HSE06 single point with band energies, 2 runs (12 atoms, 54 k-points, bands at 4 k-points): 80 to 98 s each on 16 vCPUs (AMD EPYC).", "Our DFT code, r²SCAN single point with band energies (12 atoms, 72 k-points, bands at 4 k-points): 19 s on 4 vCPUs (Intel Xeon).", "Our DFT code, r²SCAN DFPT permittivity and Born charges with their ground state (12 atoms, 45 k-points): 3.4 min on 16 vCPUs (AMD EPYC).", "Our DFT code, r²SCAN DFPT Γ-point phonons with their ground state (12 atoms, 45 k-points): 11 min on 16 vCPUs (AMD EPYC).", "pydefect, finite-size charge corrections, 10 runs: 2 to 4 s each on 4 vCPUs, summing to 27 s.", "Our DFT code, HSE06 single point of the perfect supercell for the step to the valence-band top (48 atoms, 1 k-point): 22 s on 16 vCPUs (Intel Xeon).", "Our DFT code, HSE06 single point with band edges for the step to the valence-band top (12 atoms, 72 k-points): 21 s on 16 vCPUs (Intel Xeon).", "Its runs, timed or not, include those on the perfect crystal, and the semilocal search for the defect's structures."]}}